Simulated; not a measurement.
{"formula": "PdF4", "space_group": "Fdd2", "property": "point defect", "of": {"defect": "Cl on F's site", "site": ["F", "16b", 0.1144, 0.0915, 0.2589]}, "method": {"name": "r²SCAN supercell at one k-point, searched from several starting structures in PBEsol, corrected for its size, and set against HSE06's band edges", "program": "VASP 6.6.1, with our DFT code for the band edges and the permittivity, and pydefect 0.10.1 for the correction"}, "notes": ["An electron that might trap itself beside it wasn't sought. Only the nearest neighbours are listed, so longer bonds may be left out.", "The remaining notes are on the crystal's structure and ground state.", "In our tests on compounds of Rh, Ir, Pd, Pt or Au with oxygen or a halogen, the gap in r²SCAN was typically 30 to 50% narrower than HSE06's, which may itself be too wide."], "caution": "Some of these results are doubtful; see the notes after them.", "values": {"stable_charges": null, "transition_levels": null, "formation_energy_with_fermi_level_at_valence_band_top_eV": null, "formation_energy_with_fermi_level_in_mid_gap_eV": null}, "structure": {"cell": {"a": 9.16, "b": 9.426, "c": 5.794}, "sites": [["Pd", "8a", 0, 0, 0], ["F", "16b", 0.1132, 0.0895, 0.7807], ["F", "16b", 0.1144, 0.0915, 0.2589]], "relaxed_in": "r²SCAN", "starting_structure": "a measured one from the Crystallography Open Database"}, "ground_state": {"method": "r²SCAN", "program": "our DFT code", "energy_above_hull_meV_per_atom": 0, "magnetic_order": "none"}, "notes_on_the_results": {"notes": ["Charges from +2 to −2 were calculated, in a supercell of 80 atoms whose images lie 10.8 Å apart. There, at one mean-value k-point, away from Γ, VASP relaxed 16 defect structures with PBEsol, and then, with r²SCAN, the best at each charge that the defect held. A relaxation stops, often at its first step in the second functional, once it is predicted to gain under 4 meV more in the first or 8 meV in the second, and that gain is counted. One that runs out of steps may have up to 50 meV left. The size correction (after Kumagai and Oba) uses a static permittivity of 3.6 to 5.6 by axis. Of two sites it is on the one that is lowest at a charge of 0, by 0.30 eV in PBEsol. Its other charges were started only there, and on another site its levels may differ.", "The band edges are HSE06's, by our DFT code, 3.0 eV apart. Aligned by the mean electrostatic potential, HSE06's valence-band top lies 1.24 eV below r²SCAN's, and its conduction-band bottom 0.51 eV above r²SCAN's, whose gap is 1.23 eV with the supercell's settings. Unless it is said below, a deep level stays put while those edges move, so its depth changes by that edge's shift.", "The defect's levels aren't settled, since the search for a trapped hole found only one that has at most a quarter of its orbital on any one atom, and whose depth this method can't give.", "What follows is what came out all the same, and none of it is settled. The states that are counted give no level in the gap.", "At a charge of 0, it has 2 Pd at 2.22 to 2.29 Å and 3 F at 2.63 to 2.68 Å, where F had 2 Pd at 1.94 to 2.02 Å and 2 F at 2.71 to 2.86 Å, and lies 0.3 Å off the site.", "Formation energy, not settled: 1.72 eV with the Fermi level in mid-gap (1.72 eV at the valence-band top and 1.72 eV at the conduction-band bottom), with chemical potentials, counted from the elements at 0 K, of −1.20 eV for Cl and −0.88 eV for F, in equilibrium with Cl₂ gas at 1000 K and 1 bar and solid PdF₃ from our own calculations. By these energies the crystal can't form from F₂ at 1000 K and 1 bar (−1.09 eV for F), so the growth that needs the least of that gas is taken, whether or not it is the best.", "These further numbers aren't settled. At a charge of +1 the search for a trapped hole found one that is bound by 0.19 eV, but only 23% of it lies on its leading atom. The distortion that traps the hole costs 0.13 eV, so that its light would peak at 2.66 eV."], "on_the_method": {"known_error": "This sort of defect wasn't checked systematically, but donors' levels deeper than 0.1 eV were 0.4 eV from measured ones on average, and anion vacancies' 0.6 eV; formation energies were 0.5 eV off for Schottky and Frenkel pairs, nearly all in halides, and a like calculation of neutral oxygen vacancies was 0.8 eV off."}}, "run_times": {"this_property": ["Our DFT code, r²SCAN single point (10 atoms, 72 k-points): 7 s on 4 vCPUs (AMD EPYC).", "Our DFT code, HSE06 single point with band energies (10 atoms, 5×5×5 k-mesh, bands at 3 k-points): 62 s on 16 vCPUs (AMD EPYC).", "Our DFT code, r²SCAN single point with band energies (10 atoms, 189 k-points, bands at 4 k-points): 12 s on 4 vCPUs (AMD EPYC).", "Our DFT code, r²SCAN DFPT Γ-point phonons, permittivity and Born charges with their ground state (10 atoms, 6×6×6 k-mesh, further k-points of its own for the field's response): 29 s on 16 vCPUs (AMD EPYC).", "pydefect, finite-size charge corrections, 17 runs: 2 to 3 s each on 4 vCPUs, summing to 38 s.", "Its runs, timed or not, include those on the perfect crystal, and any on an element, but not those behind its hull of competing phases."]}}